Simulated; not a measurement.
{"formula": "C10H9CdNO8", "space_group": "P-1", "property": "electric field gradients and quadrupole couplings", "method": {"name": "r²SCAN+rVV10", "program": "dft", "known_error": "In our tests on 74 crystals, 83 quadrupole couplings of various elements lay typically 10% from the measured ones, and within 25% four times in five, though small ones can be far off."}, "notes": ["The gradients are for atoms at rest. Vzz is the tensor's principal value of largest size. A coupling is the size of eQVzz/h, for the isotope's tabulated quadrupole moment Q (Stone, IAEA, INDC(NDS)-0833, 2021). A site's number counts its element's sites in the structure's order.", "Our tests had no ²H, and no ¹⁴N in a molecule. Where water or a CH₃, NH₃ or NH₄ group turns, a measured coupling is an average, and can be far smaller.", "The remaining notes are on the crystal's structure and ground state.", "The gap in r²SCAN+rVV10 is typically 20 to 30% too narrow, by our tests."], "caution": "Some of these results are doubtful; see the notes after them.", "structure": {"cell": {"a": 4.876, "b": 10.729, "c": 11.918, "alpha": 114.87, "beta": 91.25, "gamma": 94.7}, "sites": [["N", "2i", 0.0567, 0.3249, 0.1689], ["H", "2i", 0.0404, 0.434, 0.0613], ["H", "2i", -0.0198, 0.7441, 0.5303], ["H", "2i", -0.0377, 0.9437, 0.3633], ["H", "2i", 0.0629, 0.2178, 0.2776], ["H", "2i", 0.2041, 0.9229, 0.4381], ["H", "2i", 0.2489, 0.7059, 0.4274], ["H", "2i", 0.2883, 0.1544, 0.1134], ["H", "2i", 0.3964, 0.2796, 0.0586], ["H", "2i", 0.4176, 0.4339, 0.6103], ["Cd", "2i", 0.4382, 0.8751, 0.2179], ["C", "2i", 0.0461, 0.1433, 0.9535], ["C", "2i", 0.0173, 0.6957, 0.7313], ["C", "2i", 0.0292, 0.5725, 0.8555], ["C", "2i", 0.185, 0.6062, 0.6484], ["C", "2i", 0.2176, 0.2244, 0.0764], ["C", "2i", 0.204, 0.4842, 0.7771], ["C", "2i", 0.1996, 0.7285, 0.5225], ["C", "2i", 0.2817, 0.5013, 0.6732], ["C", "2i", 0.313, 0.3735, 0.8076], ["C", "2i", 0.37, 0.86, 0.6099], ["O", "2i", 0.1116, 0.8856, 0.3551], ["O", "2i", 0.1669, 0.0646, 0.8635], ["O", "2i", 0.2058, 0.838, 0.0455], ["O", "2i", 0.2444, 0.3646, 0.9037], ["O", "2i", 0.2597, 0.6118, 0.5427], ["O", "2i", 0.32, 0.9673, 0.5954], ["O", "2i", 0.4731, 0.2979, 0.7311], ["O", "2i", 0.4592, 0.1396, 0.3112]], "relaxed_in": "r²SCAN+rVV10", "starting_structure": "a measured one from the Crystallography Open Database"}, "values": {"sites": {"N": {"Vzz_1e21_V_per_m2": -1.93, "asymmetry": 0.31, "Vzz_axis": "at 83° to its shortest bond (to C)", "isotope": "14N", "quadrupole_coupling_size_MHz": 0.952, "highest_NQR_line_MHz": 0.789}, "H1": {"Vzz_1e21_V_per_m2": 2.54, "asymmetry": 0.08, "isotope": "2H", "quadrupole_coupling_size_MHz": 0.176, "highest_NQR_line_MHz": 0.135}, "H2": {"Vzz_1e21_V_per_m2": 2.61, "asymmetry": 0.09, "isotope": "2H", "quadrupole_coupling_size_MHz": 0.181, "highest_NQR_line_MHz": 0.139}, "H3": {"Vzz_1e21_V_per_m2": 3.56, "asymmetry": 0.12, "isotope": "2H", "quadrupole_coupling_size_MHz": 0.246, "highest_NQR_line_MHz": 0.192}, "H4": {"Vzz_1e21_V_per_m2": 2.7, "asymmetry": 0.15, "isotope": "2H", "quadrupole_coupling_size_MHz": 0.187, "highest_NQR_line_MHz": 0.147}, "H5": {"Vzz_1e21_V_per_m2": 3.44, "asymmetry": 0.13, "isotope": "2H", "quadrupole_coupling_size_MHz": 0.238, "highest_NQR_line_MHz": 0.186}, "H6": {"Vzz_1e21_V_per_m2": 2.53, "asymmetry": 0.11, "isotope": "2H", "quadrupole_coupling_size_MHz": 0.175, "highest_NQR_line_MHz": 0.136}, "H7": {"Vzz_1e21_V_per_m2": 2.64, "asymmetry": 0.1, "isotope": "2H", "quadrupole_coupling_size_MHz": 0.182, "highest_NQR_line_MHz": 0.141}, "H8": {"Vzz_1e21_V_per_m2": 2.69, "asymmetry": 0.1, "isotope": "2H", "quadrupole_coupling_size_MHz": 0.186, "highest_NQR_line_MHz": 0.144}, "H9": {"Vzz_1e21_V_per_m2": 2.87, "asymmetry": 0.01, "isotope": "2H", "quadrupole_coupling_size_MHz": 0.198, "highest_NQR_line_MHz": 0.149}, "Cd": {"Vzz_1e21_V_per_m2": -8.1, "asymmetry": 0.32}, "C1": {"Vzz_1e21_V_per_m2": 3.75, "asymmetry": 0.14}, "C2": {"Vzz_1e21_V_per_m2": -2.83, "asymmetry": 0.27}, "C3": {"Vzz_1e21_V_per_m2": -3.71, "asymmetry": 0.53}, "C4": {"Vzz_1e21_V_per_m2": -3.24, "asymmetry": 0.02}, "C5": {"Vzz_1e21_V_per_m2": 4.19, "asymmetry": 0.24}, "C6": {"Vzz_1e21_V_per_m2": 2.9, "asymmetry": 0.09}, "C7": {"Vzz_1e21_V_per_m2": 4.58, "asymmetry": 0.26}, "C8": {"Vzz_1e21_V_per_m2": 3.54, "asymmetry": 0.18}, "C9": {"Vzz_1e21_V_per_m2": 3.36, "asymmetry": 0.14}, "C10": {"Vzz_1e21_V_per_m2": 3.86, "asymmetry": 0.31}, "O1": {"Vzz_1e21_V_per_m2": -12.8, "asymmetry": 0.77, "isotope": "17O", "quadrupole_coupling_size_MHz": 7.94, "highest_NQR_line_MHz": 2.18}, "O2": {"Vzz_1e21_V_per_m2": -12.9, "asymmetry": 0.57, "isotope": "17O", "quadrupole_coupling_size_MHz": 7.96, "highest_NQR_line_MHz": 2.26}, "O3": {"Vzz_1e21_V_per_m2": -11.5, "asymmetry": 0.74, "isotope": "17O", "quadrupole_coupling_size_MHz": 7.13, "highest_NQR_line_MHz": 1.97}, "O4": {"Vzz_1e21_V_per_m2": -13.0, "asymmetry": 0.35, "isotope": "17O", "quadrupole_coupling_size_MHz": 8.07, "highest_NQR_line_MHz": 2.37}, "O5": {"Vzz_1e21_V_per_m2": 17.4, "asymmetry": 0.69, "isotope": "17O", "quadrupole_coupling_size_MHz": 10.8, "highest_NQR_line_MHz": 3.0}, "O6": {"Vzz_1e21_V_per_m2": -10.0, "asymmetry": 1.0, "isotope": "17O", "quadrupole_coupling_size_MHz": 6.19, "highest_NQR_line_MHz": 1.64}, "O7": {"Vzz_1e21_V_per_m2": -9.78, "asymmetry": 0.95, "isotope": "17O", "quadrupole_coupling_size_MHz": 6.06, "highest_NQR_line_MHz": 1.61}, "O8": {"Vzz_1e21_V_per_m2": -12.4, "asymmetry": 0.35, "isotope": "17O", "quadrupole_coupling_size_MHz": 7.69, "highest_NQR_line_MHz": 2.26}}}, "ground_state": {"method": "r²SCAN+rVV10", "program": "dft", "energy_above_hull_meV_per_atom": 205, "magnetic_order": "none"}, "notes_on_the_results": {"notes": ["By Löwdin's projections, N's p orbital along the axis of Vzz holds 1.35 electrons, and the two across it 1.21 each on average. These counts move charge from anions to cations, so they compare only between sites with like neighbours, and to about 0.03 electron. In our tests an imbalance of under 0.2 electron followed the gradient poorly.", "Where the asymmetry is near 1, Vzz's sign and axis say little.", "The remaining notes are on the crystal's structure and ground state.", "Its volume ends 5% smaller than in the measured structure from which it began. The calculation leaves out thermal and zero-point expansion."]}, "run_times": {"this_property": ["r²SCAN+rVV10 single point with electric field gradients (58 atoms, 72 k-points): 27 s on 16 vCPUs (AMD EPYC).", "r²SCAN+rVV10 single point (58 atoms, 72 k-points): 43 s on 16 vCPUs (AMD EPYC).", "Together these used 19 vCPU-minutes."]}}